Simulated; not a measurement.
{"formula": "MnInSn2Se5", "space_group": "Cmc2_1", "property": "magnetic moments under pressure", "method": {"name": "r²SCAN+rVV10, from cells of slightly less and more volume with the shape and atoms relaxed, at 0 K", "program": "dft", "known_error": "In our tests of r²SCAN on three strongly magnetic metals, the net moment's fall with pressure was within 12% of the measured one in two of them, but three times too small in YFe₂, and in 29 crystals whose d ln m/d ln V was 1 or more, another meta-GGA found no magnetic order in half, and typically differed by a factor of two in the rest."}, "notes": ["Its molecules, chains or layers are only weakly bound to one another, so the modulus, and any slope per GPa, is rough.", "The values leave out spin–orbit coupling.", "The remaining notes are on the crystal's structure and ground state.", "Without a U, r²SCAN+rVV10 can turn an insulating sulfide or selenide with moments into a metal, as r²SCAN did GaV₄S₈ in our tests, though most such metals had no gap in HSE06 either.", "r²SCAN+rVV10 can give a metal moments that are too large, or that the real one lacks, and can choose the wrong order."], "values": {"log_moment_slope_with_log_volume": 0.1, "hydrostatic_bulk_modulus_GPa": 20.6}, "structure": {"cell": {"a": 3.887, "b": 19.198, "c": 12.752}, "sites": [["Mn", "4a", 0, 0.2254, 0], ["In", "4a", 0, 0.4279, 0.4377], ["Sn", "4a", 0, 0.0987, 0.2608], ["Sn", "4a", 0, 0.1367, 0.6375], ["Se", "4a", 0, 0.0354, 0.0564], ["Se", "4a", 0, 0.2846, 0.6318], ["Se", "4a", 0, 0.3002, 0.3717], ["Se", "4a", 0, 0.3592, 0.9887], ["Se", "4a", 0, 0.4966, 0.2643]], "relaxed_in": "r²SCAN+rVV10", "starting_structure": "a calculated one from the Alexandria database"}, "ground_state": {"method": "r²SCAN+rVV10", "program": "dft", "energy_above_hull_meV_per_atom": 69, "magnetic_order": "ferromagnetic"}, "notes_on_the_results": {"notes": ["With 2% less and more volume (steps of 0.02 in ln V), and the shape and atoms relaxed, in the same magnetic order, the pressure changes by +0.44 and −0.38 GPa, which is a bulk modulus of 20.6 GPa. Each 1% of volume changes a by 0.03%, b by 0.59% and c by 0.38%.", "The integral of the spin density's size, which is 0.54 μB per atom, changes by −0.20% when squeezed and by +0.19% when stretched, so d ln m/d ln V is 0.10. The net moment changes by +0.012 and −0.003 μB per formula unit."]}, "run_times": {"this_property": ["r²SCAN+rVV10 relaxation in a fixed cell, 8 runs (18 atoms, 180 k-points, spin-polarised): from 2.1 min (3 steps) to 6.1 min (5 steps) on 16 vCPUs, summing to 32 min."]}}